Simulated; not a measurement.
{"title": "A matched pair for the selective deposition of Mo: MoCl₅, with Hhfac as the inhibitor, on TiN(100) and on Al₂O₃", "precursor": "MoCl₅ [molybdenum pentachloride]", "inhibitor": "Hhfac [hexafluoroacetylacetone (enol)]", "co-reactant": "H₂ [hydrogen]", "series": ["Selective deposition: MoCl₅ [molybdenum pentachloride], after each inhibitor, on two surfaces. The first is bare TiN(100), and the second is amorphous Al₂O₃ with 7.2 OH per nm²"], "method": "Plane-wave PAW DFT, on periodic slabs. Learned potentials quenched any glass and proposed the poses and paths, and r²SCAN+rVV10 refined the lowest, so it gives the structures, bond lengths and charges. The other functionals' energies are single points on those structures, with hybrids only where the slab has a gap. A lower pose or path may exist, and only a few sorts of first reaction were searched. On a layer those were up to three sorts at what is left of the surface, and one attack on the inhibitor.", "known_errors": "Such calculations failed our test of whether they predict a measured selectivity. A kinetic rule, which we fixed beforehand, turned their energies into a call of growth on one surface, on the other, or with no selectivity. It was right for 22 of 50 published cases (44%), where always saying “no selectivity” is right for 25. Of the 25 selective cases it got 6 and had 3 backwards, and it called 9 of the other 25 selective. Where all the functionals agreed it was right for 19 of 38. On 24 further cases it got 11, as does that same guess. This tests the slabs, the energies and that rule together, and says nothing of any one energy's accuracy. The simpler comparisons of rates that are given here weren't tested themselves, and neither they nor the methods' agreement should be read as a forecast of whether or where a film grows. Each surface is one small, ideal patch, which is taken to stay as it is. A rate is that of the most reactive site that was found, however scarce, so a face with few such sites can seem as reactive as one with many. Steps, grain boundaries, dirt, later reactions, the precursor's decomposition in the gas and the growth of nuclei are left out, so a ratio of first steps' rates isn't a film's selectivity. This method's transition states missed our check against measurements: r²SCAN+rVV10 put 18 of 19, mostly of small molecules on silicon and metals, lower against the gas than experiments do, and was off by 0.38 eV on average (76% of their mean size, or 3.7 decades in a rate at 250 °C), and rev-vdW-DF2 by 0.30 eV (59%). A second check judged r²SCAN+rVV10's mean errors by pass marks that we fixed beforehand. Its measurements are mostly of small molecules, and its desorptions mostly of weakly bound ones, near 200 K. The 55 free-energy barriers to desorption from metals were 22% off, mostly too high, which passes, but is no better than guessing one value for all (rev-vdW-DF2 was 30% off, mostly too low, and misses). Without Au and Ag r²SCAN+rVV10's error is 32%, which would miss. The 31 on bare oxides and graphite were 18% off, which passes (rev-vdW-DF2 was 29% off, and misses). The 20 prefactors of desorption were 1.5 decades off, mostly too high, which only just passes, but is no better than guessing one value for all. The 16 free-energy barriers to a first reaction on metals were 26% off, mostly too low, which misses (rev-vdW-DF2 was 26% off, mostly too low, and misses). The 14 free-energy barriers to a layer's decomposition on metals were 51% off, mostly too high, which misses, and is no better than guessing one value for all (rev-vdW-DF2 was 50% off, and misses). The worst was four times too high, in a perfect layer that left its fragments no free site, and 3 more layers gave no value. The 10 chances that a precursor reacts at a collision were 4.2 decades off, too high in 8, which misses, and is no better than guessing one value for all (rev-vdW-DF2 was 4.0 decades off, too high in 8, and misses). About half of those references are our estimates from the dose that saturates a face, whereas the calculation is for its best site. The 12 chances that H₂ or CH₄ reacts at a collision with a metal were 1.6 decades off, too high in 12, which passes (rev-vdW-DF2 was 1.0 decades off, too high in 10, and passes). The 43 full layers' densities were 27% off, which misses. On metals the outcome was right for 42 of 43 molecules that react on heating, and 18 of 27 that leave whole, which misses. Another 5 of its slowest cases hadn't ended. No rate was checked for a precursor of Mo, Ru or Hf, on a native oxide, or for any precursor on a layer. The Al₂O₃ slab isn't in its lowest form. The values here count from the slab as it was prepared, unless they say otherwise.", "definitions": "Energies are electronic ones, in eV, with no zero-point term. A binding energy, a top and a reaction energy count from the surface and the molecule apart, and are negative where they lie lower. A reaction's top is its highest saddle, or what stands in for one, and its products may lie higher still. Its barrier is that top above the whole molecule's bound state, as it's given. No barrier was searched between that state and the gas or a path's start, so the desorption barrier is taken as the binding's size. A reaction's values are those of the site where its path was followed, and its product may lie lower at another. A table of the fastest reaction's rates takes each method's own fastest at each temperature. But on a layer each reaction's way in from the gas was followed too, and gives the top where it's the harder step. A layer's loss counts from the intact layer, with any co-reactant apart. It's that of one of the better-held molecules, so a weaker one may go sooner, and the last ones later. A method that has no value for it is given r²SCAN+rVV10's in the fates. Those and the uptakes are a freshly dosed layer's, before any co-reactant. A star marks what is bound to the surface, and ·H a molecule or ligand that has taken up a hydrogen.", "rates": {"about": "Rates are by transition-state theory, from each named method's energies on r²SCAN+rVV10's structures, with a value for each temperature. The spread is the range of the methods' logarithms. rev-vdW-DF2 and optB88-vdW are close kin, so their agreement shows little. Gases are ideal, with their translation, rigid rotation, symmetry number and spin. Calculated vibrations are r²SCAN+rVV10's harmonic ones, of the whole molecule and of the surface's light atoms that it engages. A small imaginary one counts as real, and any under 50 cm⁻¹ is raised to that. Vibrations from the clean face are r²SCAN+rVV10's harmonic ones for the same sort of state without the inhibitor, so they leave out any entropy that crowding takes. Estimated vibrations come from a rule of ours, which turns a gas's rigid motions into soft vibrations and is fitted to calculated ones, so their prefactors are only typical ones. On 919 calculated states, most of them outside that fit, it misses the free energy's thermal part by 12% on average (about 13-fold in a rate at 280 °C), and by far more with bulky ligands, so it's shifted to match a like calculated state where there is one. Every site is taken to cover 0.2 nm², to match the calculated one, to ignore its neighbours and to trap each molecule that strikes it while it's empty. Desorption follows from that by detailed balance. “At once” marks a constant over kT/h, about 10¹³ s⁻¹, where this theory fails and no spread is given. A reaction's rate is how fast an unreacted site is converted for good, if that were its only reaction. A product can fall back until its by-product leaves, or until a further step uses it up, which is assumed to take a second. Only the time that a site spends unreacted is counted, so a rate can exceed that step's. A reaction with no barrier, whose product lies below the bound molecule, is taken straight from the gas, with no wait as that molecule, so its rate is an upper limit. A layer's group that leaves as a molecule counts as lost only once it's in the gas. An H atom that splits off an arriving molecule on a metal is assumed not to return. The rate includes the wait for a molecule, so it can't exceed the collisions, and methods that all reach that limit may still differ on the barrier. Tunnelling, other conformers and a weakly bound molecule's free gliding are left out, so the spread isn't the whole error. These are single steps on an ideal face, and not rates of growth.", "celsius": [250, 400, 550], "pressures_Pa": {"precursor": 10, "inhibitor": 100, "co-reactant": 100}}, "surfaces": {"TiN(100)": {"is": "bare TiN(100)", "work_function_eV": {"r²SCAN+rVV10": 2.79}}, "Al₂O₃": {"is": "amorphous Al₂O₃ with 7.2 OH per nm²", "note": "This is one patch of 1.1 nm² of one glass, whose sites differ from each other and from other patches'.", "its_form_here": "These are the values of another form of the surface, 0.15 eV below the prepared one in r²SCAN+rVV10, to which it relaxed once a molecule was taken off.", "slab's_band_edges_from_the_vacuum_eV": {"r²SCAN+rVV10": {"highest_filled": -6.02, "lowest_empty": -1.62}, "HSE06-D3(BJ)": {"highest_filled": -6.81, "lowest_empty": -1.44}}}}, "precursor_on_the_clean_surfaces": {"TiN(100)": {"cell": "1.16 nm², 104 atoms before the gas, 3×3 k-points and 510 eV", "whole_molecule": {"held_by": "4 bonds between its Cl and the face's Ti and 1 bond between its Mo and the face's N", "shortest_distances_Å": {"its Cl to the face's Ti": 2.42, "its Mo to the face's N": 2.23}, "its_most_stretched_bond": "Mo–Cl, by 10%", "bader_charge_of_the_bound_molecule_e": -1.43, "binding_energy_eV": {"r²SCAN+rVV10": -6.57, "rev-vdW-DF2": -5.69, "optB88-vdW": -5.89, "spread": "0.88 eV (13%)"}, "vibrations": "calculated", "desorption": {"log10_prefactor_per_second_at_400_C": 18.9, "log10_rate_constant_per_second": {"r²SCAN+rVV10": [-43.1, -29.3, -20.5], "rev-vdW-DF2": [-34.6, -22.7, -15.1], "optB88-vdW": [-36.6, -24.2, -16.4], "spread": [8.5, 6.6, 5.4]}}}, "fastest_reaction_by_r²SCAN+rVV10_at_400_C": {"equation": "MoCl₅ → MoCl₄* + Cl*", "doubts": ["Some of these results are doubtful; see the notes after them."], "sort": "scission of its Mo–Cl bond", "lengths_at_its_top_Å": {"Mo–Cl, parting": 3.46}, "bader_charge_of_the_gas's_atoms_at_its_end_e": -1.78, "top_eV": {"r²SCAN+rVV10": -5.63, "rev-vdW-DF2": -4.83, "optB88-vdW": -5.07, "spread": "0.80 eV (14%)"}, "reaction_energy_eV": {"r²SCAN+rVV10": -6.79, "rev-vdW-DF2": -5.97, "optB88-vdW": -6.19, "spread": "0.82 eV (12%)"}, "vibrations": "calculated", "log10_prefactor_per_second_at_400_C": 12.8, "notes_on_the_results": {"doubts": ["By r²SCAN+rVV10 at 400 °C its product mostly falls back, so its rate rests on the assumed further step, and would be higher if that is quicker."]}}}}, "inhibitor_on_the_clean_surfaces": {"TiN(100)": {"cell": "1.16 nm², 104 atoms before the gas, 3×3 k-points and 570 eV", "whole_molecule": {"held_by": "2 bonds between its O and the face's Ti and 1 bond between its C and the face's Ti", "shortest_distances_Å": {"its O to the face's Ti": 2.01, "its C to the face's Ti": 2.32}, "its_most_stretched_bond": "C–O, by 12%", "bader_charge_of_the_bound_molecule_e": -1.39, "binding_energy_eV": {"r²SCAN+rVV10": -3.35, "rev-vdW-DF2": -2.72, "optB88-vdW": -3.03, "spread": "0.63 eV (19%)"}, "vibrations": "calculated", "desorption": {"log10_prefactor_per_second_at_400_C": 19.0, "log10_rate_constant_per_second": {"r²SCAN+rVV10": [-12.3, -5.3, -0.9], "rev-vdW-DF2": [-6.2, -0.6, 3.0], "optB88-vdW": [-9.3, -2.9, 1.0], "spread": [6.1, 4.7, 3.9]}}}, "fastest_reaction_by_r²SCAN+rVV10_at_400_C": {"equation": "Hhfac → hfac* + H*, by O–H scission, with the H going to the face's N", "doubts": ["Some of these results are doubtful; see the notes after them."], "sort": "scission of its O–H bond at the face's N", "lengths_at_its_top_Å": {"O–H, parting": 1.22, "H–N, forming": 1.27}, "bader_charge_of_the_gas's_atoms_at_its_end_e": -1.34, "barrier_eV": {"r²SCAN+rVV10": 0.68, "rev-vdW-DF2": 0.74, "optB88-vdW": 0.76, "spread": "0.08 eV (12%)"}, "top_eV": {"r²SCAN+rVV10": -2.66, "rev-vdW-DF2": -1.97, "optB88-vdW": -2.27, "spread": "0.69 eV (26%)"}, "reaction_energy_eV": {"r²SCAN+rVV10": -2.98, "rev-vdW-DF2": -2.24, "optB88-vdW": -2.57, "spread": "0.74 eV (25%)"}, "vibrations": "calculated", "log10_prefactor_per_second_at_400_C": 12.0, "notes_on_the_results": {"doubts": ["By r²SCAN+rVV10 at 400 °C its H could return within a second, so its rate holds only if that H is carried off."]}}}, "Al₂O₃": {"cell": "1.11 nm², 111 atoms before the gas, 1×1 k-points and 570 eV", "whole_molecule": {"held_by": "1 bond between its O and the face's Al, 1 hydrogen bond between its H and the face's O and 1 hydrogen bond between its F and the face's H", "shortest_distances_Å": {"its O to the face's Al": 1.91, "its H to the face's O": 1.44, "its F to the face's H": 2.06}, "its_most_stretched_bond": "O–H, by 4%", "bader_charge_of_the_bound_molecule_e": -0.14, "binding_energy_eV": {"r²SCAN+rVV10": -1.39, "rev-vdW-DF2": -1.18, "optB88-vdW": -1.42, "HSE06-D3(BJ)": -1.2, "ωB97M-V": -1.29, "spread": "0.24 eV (17%)"}, "vibrations": "calculated", "desorption": {"log10_prefactor_per_second_at_400_C": 18.8, "log10_rate_constant_per_second": {"r²SCAN+rVV10": [6.3, 9.1, 10.8], "rev-vdW-DF2": [8.3, 10.7, 12.1], "optB88-vdW": [6.0, 8.9, 10.7], "HSE06-D3(BJ)": [8.1, 10.5, 12.0], "ωB97M-V": [7.3, 9.9, 11.5], "spread": [2.3, 1.8, 1.4]}}}, "fastest_reaction_by_r²SCAN+rVV10_at_400_C": {"equation": "OH* + Hhfac → hfac* + H₂O (one of its paths)", "sort": "condensation of its O–H with the face's O–H group", "lengths_at_its_top_Å": {"O–H, parting": 2.13, "H–O, forming": 0.97, "Al–O, forming": 2.38}, "barrier_eV": {"r²SCAN+rVV10": 0.2, "rev-vdW-DF2": 0.2, "optB88-vdW": 0.22, "HSE06-D3(BJ)": 0.18, "ωB97M-V": 0.11, "spread": "0.11 eV (55%)"}, "top_eV": {"r²SCAN+rVV10": -1.19, "rev-vdW-DF2": -0.98, "optB88-vdW": -1.2, "HSE06-D3(BJ)": -1.02, "ωB97M-V": -1.18, "spread": "0.22 eV (18%)"}, "reaction_energy_with_the_by_product_in_the_gas_eV": {"r²SCAN+rVV10": -0.6, "rev-vdW-DF2": -0.46, "optB88-vdW": -0.63, "HSE06-D3(BJ)": -0.57, "ωB97M-V": -0.59, "spread": "0.17 eV (28%)"}, "the_same_with_the_product_settled_to_a_lower_form_which_the_rates_do_not_use_eV": {"r²SCAN+rVV10": -0.92, "rev-vdW-DF2": -0.71, "optB88-vdW": -0.99, "HSE06-D3(BJ)": -0.87, "ωB97M-V": -0.99, "spread": "0.28 eV (30%)"}, "desorption_barrier_of_the_by_product_eV": {"r²SCAN+rVV10": 0.72, "rev-vdW-DF2": 0.61, "optB88-vdW": 0.66, "HSE06-D3(BJ)": 0.56, "ωB97M-V": 0.7, "spread": "0.16 eV (22%)"}, "vibrations": "calculated", "log10_prefactor_per_second_at_400_C": 12.7}, "other_reactions": [{"equation": "Hhfac → hfac* + H*, by O–H scission", "r²SCAN+rVV10": {"reaction_energy_eV": -1.04}, "notes_on_the_results": {"doubts": ["No barrier was found.", "At 400 °C its product mostly falls back."]}}, {"equation": "OH* + Hhfac → hfac* + H₂O (one of its paths)", "r²SCAN+rVV10": {"reaction_energy_with_the_by_product_in_the_gas_eV": -0.09}, "notes_on_the_results": {"doubts": ["No barrier was found."]}}]}}, "inhibitor_layers": {"TiN(100)": {"form": "a layer of C₅HO₂F₆ from Hhfac, held by O–Ti bonds (Hhfac → C₅HO₂F₆* + ½ H₂)", "doubts": ["Some of these results are doubtful; see the notes after them."], "molecules_in_the_cell": 5, "molecules_per_nm2": 2.8, "height_Å": 5.3, "bonds_to_the_face": {"O–Ti": {"for_each_molecule": 2.0, "mean_Å": 1.95}, "F–Ti": {"for_each_molecule": 0.2, "mean_Å": 2.37}}, "share_of_the_face_hidden_from_above": 0.97, "widest_opening_from_above_Å": 1.1, "widest_opening_with_one_missing_Å": 2.9, "energy_of_adding_the_first_eV": {"r²SCAN+rVV10": -3.36, "rev-vdW-DF2": -2.62, "optB88-vdW": -3.01, "spread": "0.74 eV (22%)"}, "loss_by_H₂": {"equation": "C₅HF₆O₂* + H₂ → Hhfac + H*", "doubts": ["Some of these results are doubtful; see the notes after them."], "top_eV": {"r²SCAN+rVV10": 1.35, "rev-vdW-DF2": 1.41, "optB88-vdW": 1.41, "spread": "0.06 eV (4%)"}, "reaction_energy_with_the_by_product_in_the_gas_eV": {"r²SCAN+rVV10": 2.77, "rev-vdW-DF2": 2.21, "optB88-vdW": 2.76, "spread": "0.56 eV (20%)"}, "vibrations": "calculated", "log10_rate_per_molecule_per_second": {"r²SCAN+rVV10": [-16.7, -10.7, -7.0], "rev-vdW-DF2": [-11.6, -7.9, -5.8], "optB88-vdW": [-16.6, -10.6, -6.9], "spread": [2.8, 1.2]}, "notes_on_the_results": {"doubts": ["Its saddle is DFT's version of a proposed path's top, and wasn't joined to the reactants and the product, so a higher one may lie on the way.", "The layer is crowded, in that its weakest molecule gains 1.2 eV less than a lone one in r²SCAN+rVV10. Any one molecule's loss can relieve that, so a fast loss may only thin the layer."]}}, "notes_on_the_results": {"doubts": ["The program warned of the cell with 6 molecules (density in vacuum)."]}}, "Al₂O₃": {"form": "a layer of C₅HO₂F₆ from Hhfac, held by O–Al bonds, in place of some of the face's OH (Hhfac + OH* → C₅HO₂F₆* + H₂O)", "molecules_in_the_cell": 3, "molecules_per_nm2": 2.7, "height_Å": 3.5, "bonds_to_the_face": {"O–Al": {"for_each_molecule": 1.3, "mean_Å": 1.84}}, "hydrogen_bonds": {"the face's O–H to its O": {"for_each_molecule": 1.0, "mean_Å": 1.76}}, "share_of_the_face_hidden_from_above": 0.95, "widest_opening_from_above_Å": 1.4, "widest_opening_with_one_missing_Å": 2.9, "face's_protons_left_in_the_cell": {"O–H": 5}, "energy_of_adding_the_first_eV": {"r²SCAN+rVV10": -0.92, "rev-vdW-DF2": -0.72, "optB88-vdW": -0.99, "HSE06-D3(BJ)": -0.87, "ωB97M-V": -0.99, "spread": "0.27 eV (29%)"}, "loss_by_heat": {"equation": "C₅HF₆O₂* + H* → Hhfac", "doubts": ["Some of these results are doubtful; see the notes after them."], "top_eV": {"r²SCAN+rVV10": 1.18, "rev-vdW-DF2": 1.04, "optB88-vdW": 1.08, "HSE06-D3(BJ)": 1.16, "ωB97M-V": 1.19, "spread": "0.15 eV (13%)"}, "reaction_energy_with_the_by_product_in_the_gas_eV": {"r²SCAN+rVV10": 2.05, "rev-vdW-DF2": 1.56, "optB88-vdW": 2.02, "HSE06-D3(BJ)": 1.59, "ωB97M-V": 2.05, "spread": "0.49 eV (24%)"}, "vibrations": "calculated", "log10_rate_per_molecule_per_second": {"r²SCAN+rVV10": [0.2, 4.2, 6.5], "rev-vdW-DF2": [4.1, 6.2, 7.5], "optB88-vdW": [0.5, 4.5, 6.9], "HSE06-D3(BJ)": [3.0, 5.3, 6.8], "ωB97M-V": [0.2, 4.3, 6.4], "spread": [3.9, 2.0, 1.1]}, "notes_on_the_results": {"doubts": ["The layer is crowded, in that its weakest molecule gains 0.9 eV less than a lone one in r²SCAN+rVV10. Any one molecule's loss can relieve that, so a fast loss may only thin the layer."]}}, "loss_by_H₂": {"equation": "C₅HF₆O₂* + H₂ → Hhfac + H*", "doubts": ["Some of these results are doubtful; see the notes after them."], "top_eV": {"r²SCAN+rVV10": 1.7, "rev-vdW-DF2": 1.66, "optB88-vdW": 1.72, "HSE06-D3(BJ)": 1.59, "ωB97M-V": 1.81, "spread": "0.22 eV (13%)"}, "reaction_energy_with_the_by_product_in_the_gas_eV": {"r²SCAN+rVV10": 2.34, "rev-vdW-DF2": 1.93, "optB88-vdW": 2.46, "HSE06-D3(BJ)": 1.8, "ωB97M-V": 2.3, "spread": "0.66 eV (28%)"}, "vibrations": "calculated", "log10_rate_per_molecule_per_second": {"r²SCAN+rVV10": [-14.0, -9.8, -7.4], "rev-vdW-DF2": [-13.3, -9.5, -7.1], "optB88-vdW": [-14.9, -10.2, -7.6], "HSE06-D3(BJ)": [-12.6, -9.0, -6.7], "ωB97M-V": [-14.8, -10.7, -8.1], "spread": [2.3, 1.7, 1.4]}, "notes_on_the_results": {"doubts": ["This is of H₂'s binding. No bound state of the whole molecule was found.", "The layer is crowded, in that its weakest molecule gains 0.9 eV less than a lone one in r²SCAN+rVV10. Any one molecule's loss can relieve that, so a fast loss may only thin the layer."]}}}}, "precursor_on_a_full_layer": {"TiN(100)": {"cell": "1.78 nm², with 230 atoms in the slab and its layer, 2×2 k-points and a cutoff of 570 eV", "doubts": ["Some of these results are doubtful; see the notes after them."], "whole_molecule": {"held_by": "the charge that it has traded with the surface, with no bond or hydrogen bond, going by distances", "shortest_distances_Å": {"its Cl to an inhibitor's H": 2.61}, "height_of_its_Mo_above_the_undisturbed_layer's_highest_heavy_atom_Å": 2.2, "bader_charge_of_the_bound_molecule_e": -0.44, "binding_energy_eV": {"r²SCAN+rVV10": -0.83, "rev-vdW-DF2": -0.6, "optB88-vdW": -0.82, "spread": "0.23 eV (28%)"}, "vibrations": "estimated", "desorption": {"log10_prefactor_per_second_at_400_C": 16.8, "log10_rate_constant_per_second": {"r²SCAN+rVV10": [10.2, 11.7, 12.6], "rev-vdW-DF2": [12.4, "at once", "at once"], "optB88-vdW": [10.3, 11.8, 12.7], "spread": [2.2, null, null]}}}, "fastest_reaction_by_r²SCAN+rVV10_at_400_C": {"equation": "MoCl₅ → MoCl₄* + Cl*", "doubts": ["Some of these results are doubtful; see the notes after them."], "sort": "scission of its Mo–Cl bond", "lengths_at_its_top_Å": {"Mo–Cl, parting": 2.75}, "barrier_eV": {"r²SCAN+rVV10": 0.81, "rev-vdW-DF2": 1.41, "optB88-vdW": 1.26, "spread": "0.60 eV (74%)"}, "reaction_energy_eV": {"r²SCAN+rVV10": -1.29, "rev-vdW-DF2": -0.7, "optB88-vdW": -0.97, "spread": "0.59 eV (46%)"}, "vibrations": "from the clean face and estimated", "log10_prefactor_per_second_at_400_C": 10.8, "notes_on_the_results": {"doubts": ["By r²SCAN+rVV10 at 400 °C its product mostly falls back, so its rate rests on the assumed further step, and would be higher if that is quicker.", "Its saddle wasn't followed down to the reactants and the products.", "Its product is a neutral MoCl₄ with no bond to the face or the layer, which could desorb. That wasn't calculated, so its rate isn't that of anything's staying, and leaves out any escape before that product falls back.", "Other bonds changed too, or an inhibitor was pushed up, and the energies include that."]}}, "log10_rate_of_the_fastest_reaction_per_site_per_second": {"r²SCAN+rVV10": [-3.7, -6.1, -7.7], "rev-vdW-DF2": [-11.1, -10.5, -11.3], "optB88-vdW": [-7.6, -8.5, -9.6], "spread": [7.4, 4.4, 3.6]}, "notes_on_the_results": {"doubts": ["The bound precursor is partly or wholly an ion, with no bond to the face or the layer. Such ions repel, so this binding holds only for about one to a cell, and doesn't show that they would fill the sites. No hybrid checked that transfer of charge, which semilocal functionals tend to overstate."]}}, "Al₂O₃": {"note": "These take the layer as given, though r²SCAN+rVV10 doesn't show it to stay at 250 or 400 or 550 °C.", "cell": "1.11 nm², with 147 atoms in the slab and its layer, 1×1 k-points and a cutoff of 570 eV", "whole_molecule": {"held_by": "no bond or hydrogen bond, going by distances", "shortest_distances_Å": {"its Cl to an inhibitor's F": 3.17}, "height_of_its_Mo_above_the_undisturbed_layer's_highest_heavy_atom_Å": 1.2, "bader_charge_of_the_bound_molecule_e": 0.02, "binding_energy_eV": {"r²SCAN+rVV10": -0.5, "rev-vdW-DF2": -0.4, "optB88-vdW": -0.65, "HSE06-D3(BJ)": -0.46, "spread": "0.25 eV (50%)"}, "vibrations": "estimated", "desorption": {"log10_rate_constant_per_second": {"r²SCAN+rVV10": ["at once", "at once", "at once"], "rev-vdW-DF2": ["at once", "at once", "at once"], "optB88-vdW": [11.7, 12.8, "at once"], "HSE06-D3(BJ)": ["at once", "at once", "at once"]}}}, "fastest_reaction_by_r²SCAN+rVV10_at_400_C": {"equation": "MoCl₅ → MoCl₄* + Cl*", "doubts": ["Some of these results are doubtful; see the notes after them."], "sort": "scission of its Mo–Cl bond", "lengths_at_its_top_Å": {"Mo–Cl, parting": 2.53, "Mo–O, forming": 2.06, "Cl–Al, forming": 2.26}, "barrier_eV": {"r²SCAN+rVV10": 1.8, "rev-vdW-DF2": 2.13, "optB88-vdW": 2.03, "HSE06-D3(BJ)": 2.07, "spread": "0.33 eV (18%)"}, "reaction_energy_eV": {"r²SCAN+rVV10": -0.29, "rev-vdW-DF2": 0.07, "optB88-vdW": -0.19, "HSE06-D3(BJ)": -0.22, "spread": "0.36 eV (124%)"}, "vibrations": "from the clean face and estimated", "log10_prefactor_per_second_at_400_C": 12.4, "notes_on_the_results": {"doubts": ["By r²SCAN+rVV10 at 400 °C its product mostly falls back, so its rate rests on the assumed further step, and would be higher if that is quicker.", "Its saddle wasn't followed down to the reactants and the products.", "Its product has a MoOCl₄ with no bond to the face or the layer. Whether that would stay wasn't calculated.", "The search drew one of the face's own O atoms 3.6 Å up in the products, and the energies include that. No barrier to that was calculated.", "Other bonds changed too, or an inhibitor was pushed up, and the energies include that."]}}, "log10_rate_of_the_fastest_reaction_per_site_per_second": {"r²SCAN+rVV10": [-14.5, -12.7, -10.6], "rev-vdW-DF2": [-18.5, -15.4, -13.8], "optB88-vdW": [-15.3, -13.4, -11.9], "HSE06-D3(BJ)": [-17.5, -13.8, -12.8], "spread": [4.0, 2.7, 3.2]}, "other_reactions": [{"equation": "O–H* + MoCl₅ → O–MoCl₄* + HCl", "doubts": ["Some of these results are doubtful; see the notes after them."], "r²SCAN+rVV10": {"reaction_energy_with_the_by_product_in_the_gas_eV": 0.79}, "notes_on_the_results": {"doubts": ["Other bonds changed too, or an inhibitor was pushed up, and the energies include that."]}}]}}, "precursor_on_a_layer_with_one_molecule_missing": {"TiN(100)": {"cell": "1.78 nm², with 216 atoms in the slab and its layer, 2×2 k-points and a cutoff of 570 eV", "whole_molecule": {"held_by": "bonding of its Cl to the face's Ti and bonding of its Mo to the face's N", "shortest_distances_Å": {"its Cl to the face's Ti": 2.36}, "height_of_its_Mo_above_the_undisturbed_layer's_highest_heavy_atom_Å": -3.1, "bader_charge_of_the_bound_molecule_e": -1.21, "binding_energy_eV": {"r²SCAN+rVV10": -4.69, "rev-vdW-DF2": -3.84, "optB88-vdW": -4.17, "spread": "0.85 eV (18%)"}, "vibrations": "estimated", "desorption": {"log10_prefactor_per_second_at_400_C": 19.3, "log10_rate_constant_per_second": {"r²SCAN+rVV10": [-25.1, -15.2, -8.9], "rev-vdW-DF2": [-16.9, -8.8, -3.7], "optB88-vdW": [-20.1, -11.3, -5.7], "spread": [8.2, 6.4]}}}, "reactions": "The products of scission of its Mo–Cl bond didn't keep their bonds as DFT relaxed them. The products of an attack at the O that anchors the inhibitor, with a ligand going to the face's Ti didn't keep their bonds as DFT relaxed them."}, "Al₂O₃": {"note": "These take the layer as given, though r²SCAN+rVV10 doesn't show it to stay at 250 or 400 or 550 °C.", "cell": "1.11 nm², with 135 atoms in the slab and its layer, 1×1 k-points and a cutoff of 570 eV", "whole_molecule": {"held_by": "bonding of its Mo to the face's O and hydrogen bonding of its Cl to the face's H", "shortest_distances_Å": {"its Cl to the face's H": 2.3, "its Mo to the face's O": 2.17}, "height_of_its_Mo_above_the_undisturbed_layer's_highest_heavy_atom_Å": -2.1, "bader_charge_of_the_bound_molecule_e": -0.1, "binding_energy_eV": {"r²SCAN+rVV10": -1.02, "rev-vdW-DF2": -0.57, "optB88-vdW": -0.96, "HSE06-D3(BJ)": -0.85, "spread": "0.45 eV (44%)"}, "vibrations": "estimated", "desorption": {"log10_prefactor_per_second_at_400_C": 18.1, "log10_rate_constant_per_second": {"r²SCAN+rVV10": [8.5, 10.6, 12.0], "rev-vdW-DF2": [12.8, "at once", "at once"], "optB88-vdW": [9.0, 11.0, 12.3], "HSE06-D3(BJ)": [10.1, 11.9, 13.0], "spread": [4.3, null, null]}}}, "fastest_reaction_by_r²SCAN+rVV10_at_400_C": {"equation": "O–H* + MoCl₅ → O–MoCl₄* + HCl", "doubts": ["Some of these results are doubtful; see the notes after them."], "sort": "exchange of its Cl with the face's O–H", "lengths_at_its_top_Å": {"O–H, parting": 1.27, "H–Cl, forming": 1.5, "Mo–O, forming": 1.84}, "barrier_eV": {"r²SCAN+rVV10": 0.61, "rev-vdW-DF2": 0.62, "optB88-vdW": 0.65, "HSE06-D3(BJ)": 0.6, "spread": "0.05 eV (8%)"}, "top_eV": {"r²SCAN+rVV10": -0.41, "rev-vdW-DF2": 0.05, "optB88-vdW": -0.32, "HSE06-D3(BJ)": -0.24, "spread": "0.46 eV (112%)"}, "reaction_energy_with_the_by_product_in_the_gas_eV": {"r²SCAN+rVV10": -0.67, "rev-vdW-DF2": -0.29, "optB88-vdW": -0.6, "HSE06-D3(BJ)": -0.73, "spread": "0.44 eV (66%)"}, "desorption_barrier_of_the_by_product_eV": "The products lie under 0.1 eV higher apart than where the path ended, which may be a strained state.", "vibrations": "calculated and from the clean face and estimated", "log10_prefactor_per_second_at_400_C": 13.2, "notes_on_the_results": {"doubts": ["Other bonds changed too, or an inhibitor was pushed up, and the energies include that."]}}, "log10_rate_of_the_fastest_reaction_per_site_per_second": {"r²SCAN+rVV10": [2.9, 2.0, 1.5], "rev-vdW-DF2": [-1.4, -1.4, -1.3], "optB88-vdW": [2.1, 1.4, 1.0], "HSE06-D3(BJ)": [1.4, 0.8, 0.5], "spread": [4.3, 3.4, 2.8]}, "other_reactions": [{"equation": "MoCl₅ → MoCl₄* + Cl*", "notes_on_the_results": {"doubts": ["At 400 °C its product mostly falls back."]}}]}}, "comparison": {"about": "These are calculated steps on ideal slabs, and no forecast of whether or where a film grows, even where the methods agree. A rule that we built on such steps called 22 of 50 published cases of selective deposition rightly (44%), where always saying “no selectivity” gets 25. What follows comes from the same states as the rates above. The precursor's uptake is how often an empty site gains it for at least a second. Where the bound molecule stays that long, every collision is assumed to count, less any that a calculated saddle before that state turns back. Otherwise it's the collisions times the chance of its likeliest reaction that leaves its central atom there. It has a range where a product can fall back or carry that atom off, or where the whole molecule, if it ignored its neighbours, would fill most sites but leaves within a second, as the further step that uses that state up takes a second or no time. Where r²SCAN+rVV10 has a by-product leave within that second, its calculated exit is the further step, and gives no range. By our own criterion the inhibitor stays where a lone molecule takes the layer's form within 100 s at 100 Pa, and then can't return to the gas within a second. A form that loses an H to a metal, or an acidic one to a bare metallic nitride's N or a metal's adsorbed O (whose hop to the metal is assumed), stays instead unless it's over 0.2 eV uphill in free energy, with that H adsorbed or gone as H₂ at 0.1 Pa, and always where we lack the H's energy. The layer is then taken to be complete, unless heat removes one of its molecules, or takes one over the top of a scission on a metal (other than a β hydrogen's), within a second, which may only thin it, and the precursor then has no rate. Nor has it where a form that wouldn't last crosses such a top, or loses one of two fragments other than H, sooner than it returns to the gas. Otherwise, where no form stays the surface is taken to be clean, though a few molecules may still break there, and where only another form does, whose layer wasn't calculated, the precursor has no rate. A layer is full by our own cut-off on what a further molecule gains, and a missing molecule's site is as it was before the inhibitor came. Further bonds, cross-links and reactions of a molecule's leftover ligands are left out, and only a few sorts of loss were searched. A form that has given off a by-product is assumed not to return, though on a hydroxylated oxide it might, by taking a neighbouring OH's proton.", "the_inhibitor's_fate": {"TiN(100)": {"note": "These leave out its decomposition, which has no calculated rate.", "r²SCAN+rVV10": ["stays unless it decomposes", "stays unless it decomposes", "stays unless it decomposes"], "rev-vdW-DF2": ["stays unless it decomposes", "stays unless it decomposes", "stays unless it decomposes"], "optB88-vdW": ["stays unless it decomposes", "stays unless it decomposes", "stays unless it decomposes"]}, "Al₂O₃": {"r²SCAN+rVV10": ["thins or decomposes", "thins or decomposes", "thins or decomposes"], "rev-vdW-DF2": ["thins or decomposes", "thins or decomposes", "thins or decomposes"], "optB88-vdW": ["thins or decomposes", "thins or decomposes", "thins or decomposes"], "HSE06-D3(BJ)": ["thins or decomposes", "thins or decomposes", "thins or decomposes"], "ωB97M-V": ["thins or decomposes", "thins or decomposes", "thins or decomposes"]}}, "log10_of_the_precursor's_uptake_on_TiN(100)_over_that_on_Al₂O₃": {"without the inhibitor": {"r²SCAN+rVV10": [0.0, 0.0, 0.0], "rev-vdW-DF2": [0.0, 0.0, 0.0], "optB88-vdW": [0.0, 0.0, 0.0], "spread": [0.0, 0.0, 0.0]}}, "at_400_C": {"the inhibitor": "By r²SCAN+rVV10, on TiN(100) the inhibitor stays unless it decomposes, and on Al₂O₃ it thins or decomposes. On TiN(100) no rate is given for the layer's loss by heat. On Al₂O₃ heat removes a better-held molecule of the layer in about 10^-4 s (C₅HF₆O₂* + H* → Hhfac, +2.1 eV), which may only thin it, as it's crowded. What that leaves can differ from the calculated gap.", "without the inhibitor": "By r²SCAN+rVV10, on TiN(100) the precursor binds by 6.6 eV and stays, and is assumed to be taken up at every collision, which is an upper limit, as any barrier on its way in is left out. On Al₂O₃ the precursor is taken up by reacting (O–H* + MoCl₅ → O–MoCl₄* + HCl), at about 10^4 s⁻¹. On Al₂O₃ part of that reaction's way has no calculated top, so the rate may be too high. Its calculated uptake is within tenfold on the two by all 3 methods. It's over 1 s⁻¹ on both by all 3 methods."}}}